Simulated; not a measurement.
{"formula": "Sc3Rh4P4", "space_group": "Immm", "property": "relaxed structure and formation energy", "method": {"name": "r²SCAN", "program": "dft", "known_error": "On compounds other than oxides and halides in our tests, it missed measured formation enthalpies by 0.06 eV per atom and volumes by 1.6% on average. Its competing phases and elements may have used any of our builds. Put on one zero, their energies agreed within 0.13 meV per atom in nine of ten, but about one magnetic run in fifty ended in another state."}, "notes": ["A learned potential took the relaxation's first steps, and DFT finished it. No distortion of lower symmetry was looked for, except any that an order of spins or orbitals brings, so the crystal may be unstable against one.", "The hull is built from a list of measured and predicted phases of these elements, in the same method. Most of those were relaxed by a learned potential and then loosely by DFT, which in a few left the potential's cell as it was.", "In our tests the cohesive energies of 22 transition metals missed by 0.4 eV per atom on average, and a compound carries its elements' errors in proportion.", "The states at the Fermi level are averaged over about 0.1 eV.", "A label such as Sc1 counts that element's sites, in the structure's order.", "The formation energy is relative to hcp Sc (ferromagnetic in r²SCAN, unlike the real metal; the moments lower that metal by about 40 meV per Sc atom), fcc Rh and black P (measured enthalpies usually start from red P or else from white P, which lies higher).", "Our list of phases has no other structure of this formula, so none was compared."], "structure": {"cell": {"a": 3.818, "b": 6.771, "c": 12.711}, "sites": [["Sc", "2a", 0, 0, 0], ["Sc", "4j", 0.5, 0, 0.3801], ["Rh", "8l", 0, 0.2961, 0.3265], ["P", "4h", 0, 0.1973, 0.5], ["P", "4i", 0, 0, 0.2209]], "relaxed_in": "r²SCAN", "before_relaxation": {"source": "a calculated one from the Alexandria database", "space_group": "Immm", "cell": {"a": 3.832, "b": 6.812, "c": 12.786}, "sites": [["Sc", "2a", 0, 0, 0], ["Sc", "4j", 0.5, 0, 0.3804], ["Rh", "8l", 0, 0.2958, 0.327], ["P", "4h", 0, 0.1953, 0.5], ["P", "4i", 0, 0, 0.2209]]}}, "values": {"formation_energy_eV_per_atom": -1.276, "energy_above_hull_meV_per_atom": 23, "cohesive_energy_eV_per_atom": 5.58, "band_gap_eV": 0.0, "states_at_fermi_level_per_eV_per_atom": 0.38, "unenhanced_sommerfeld_coefficient_mJ_per_K2_per_mol_of_atoms": 0.91, "density_g_per_cm3": 6.78, "volume_Å3_per_atom": 14.94, "magnetic_order": "none", "dimensions_of_bonding": 3, "is_polar": false, "nearest_neighbours_Å": {"Rh–P": 2.3, "Sc–P": 2.78}, "neighbours": {"Sc1": "6 P (4 at 2.80 and 2 at 2.81 Å) and 8 Rh at 3.23 Å [ScP₆ octahedron, angles 86 to 94°]", "Sc2": "6 P at 2.78 Å, 6 Rh (4 at 2.85 and 2 at 2.97 Å) and 1 Sc at 3.05 Å [distorted ScP₆ trigonal prism; 2 more P at 3.62 Å]", "Rh": "4 P (1 at 2.30, 1 at 2.41 and 2 at 2.43 Å), 3 Rh (1 at 2.76 and 2 at 2.80 Å) and 5 Sc (2 at 2.85, 1 at 2.97 and 2 at 3.23 Å) [RhP₄ tetrahedron, angles 103 to 114°]", "P1": "2 Rh at 2.30 Å (146° apart), 1 P at 2.67 Å and 6 Sc (4 at 2.78 and 2 at 2.80 Å)", "P2": "6 Rh (2 at 2.41 and 4 at 2.43 Å) and 3 Sc (2 at 2.78 and 1 at 2.81 Å)"}, "lowest_mixture_of_other_formulas": [{"formula": "ScRhP", "space_group": "Pnma", "share_of_atoms": 0.545, "formation_energy_eV_per_atom": -1.396, "structure_is_by_analogy": true}, {"formula": "Rh2P", "space_group": "Fm-3m", "share_of_atoms": 0.273, "formation_energy_eV_per_atom": -0.844, "structure_is_from": "the Materials Project"}, {"formula": "ScP", "space_group": "Fm-3m", "share_of_atoms": 0.182, "formation_energy_eV_per_atom": -1.693, "structure_is_from": "the Materials Project"}], "energy_above_that_mixture_meV_per_atom": 23}, "notes_on_the_results": {"notes": ["Through its 6 P, Sc1 shares edges with 6 Sc and 8 Rh, and corners with 12 Sc (Sc–P–Sc 137 to 145°) and 4 Rh. Through its 6 P, Sc2 shares faces with 3 Sc, edges with 4 Sc and 6 Rh, and corners with 6 Sc (Sc–P–Sc 137 to 145°) and 8 Rh. Through its 4 P, Rh shares edges with 5 Sc and 3 Rh, and corners with 5 Sc and 10 Rh (Rh–P–Rh 103 to 151°).", "No lower state came from starting with parallel spins."]}, "run_times": {"relaxation_and_ground_state": ["The learned potential PET-MAD, first guess at the structure, which DFT may not use (11 atoms): 14 s on 4 vCPUs (AMD EPYC).", "r²SCAN single point, 5 runs (11 atoms): from 9 s (72 k-points, spin-polarised) to 20 s (540 k-points) on 4 vCPUs (AMD EPYC), summing to 74 s.", "r²SCAN relaxation (11 atoms, 240 k-points, 6 steps): 11 s on 16 vCPUs (AMD EPYC).", "r²SCAN single point with band energies (11 atoms, 300 k-points, bands at 233 k-points): 12 s on 16 vCPUs (AMD EPYC).", "Together these used 12 vCPU-minutes."]}}